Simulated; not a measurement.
{"step": "cyclo[CH2CH2CH2CH2CH2]* → cyclo[CH2CH2CH2CH2CH]* + H*", "face": "Ru(10-15)", "about": "Part of a network of reactions for the thermal atomic layer deposition of Ru on itself. The slab was cut from the crystal at rev-vdW-DF2's lattice (a = 2.711, c = 4.276 Å), and is 7.2 Å thick, with its lowest 50% of atoms held. It has narrow (0001) terraces, between steps of both close-packed sorts. In rev-vdW-DF2's tests of this slab with Cl, CO and an adatom, a finer k-mesh than the energies' moved an energy of adsorption by up to 0.01 eV (0.6%), a wider cell (where the site was the same) by 0.01 eV (0.6%), and more held layers by 0.13 eV (7.0%), where the percentages are of those energies' mean size.", "method": "Plane-wave PAW DFT in our DFT code. rev-vdW-DF2 made the structures and vibrations, from starts that learned potentials proposed, and r²SCAN+rVV10, optB88-vdW and RPBE are single points on those structures. optB88-vdW is close kin to rev-vdW-DF2, so their agreement shows little, and RPBE has no dispersion, so it binds large fragments too weakly. A star marks what is adsorbed. Each fragment is alone in its cell on a clean face, where a film that grows is crowded and rough. Energies are electronic, with no zero-point energy unless they say so. The slab is Ru80, with its lowest 40 atoms held, in a cell of 1.35 nm² by 25 Å, with a dipole correction. Its k-mesh is 2×2 shifted for structures and 3×3 for energies, which are extrapolated from a Gaussian smearing of 0.2 eV. Each energy had a search for lower electronic states. rev-vdW-DF2's also tested for a magnet, and the other methods have spin only where it found one. Wavenumbers are with the slab held still, so by the reduced mass the stretch of a bond to one of its atoms is too low, by up to about half where that atom is much the lighter. Reactants and products are each at their lowest found, and apart, from runs that aren't among those timed here. Free molecules and solids were relaxed in rev-vdW-DF2 too, in cells and meshes of their own, and each method has one cutoff for them and the slab. Atoms count as bonded within 1.22 times the sum of their covalent radii plus 0.1 Å, and hollows of different stacking aren't told apart.", "search": "The learned potential PET-MAD began 18 scans and 40 guesses with the bonds half made, and refined the lowest, which it also tried at 24 other places. Another learned potential climbed from 32 copies of the lowest tops. DFT tried 3 of the lowest paths, and a lower one may exist. Moves between sites and conformers are taken to be faster than the step. One calculator jumped between all these structures, which is the likely cause of any warning on its trajectory's energy.", "known_errors": ["Against 15 barriers of small molecules on Ru, Rh, Ir and NiAl, derived from measurements (three are those of functionals that match molecular beams, one of them RPBE), the mean absolute error was 0.41 eV (46% of the mean size) in rev-vdW-DF2, 0.50 (55%) in r²SCAN+rVV10, 0.35 (39%) in optB88-vdW and 0.16 (18%) in RPBE. On average rev-vdW-DF2 put the 7 from the gas 0.56 eV (77%) too low, the 5 splittings on the surface 0.29 eV (31%) too low and the 3 recombinations 0.28 eV (22%) too high. In rev-vdW-DF2, 29 differences between them of over 0.2 eV (0.87 on average) were 58% off, and 86% had the right sign. So rev-vdW-DF2 missed our pass mark (0.2 eV and 25%, with differences under 50% off and 85% right in sign). RPBE met it. Trends between faces are barely tested. No measured case had a halogen, a precursor or a large ligand, or was on Mo or a silicide.", "A random 162 steps were searched again on PET-MAD alone, about three times as hard and from another seed. In rev-vdW-DF2 its top was over 0.1 eV lower (about 14% of a typical barrier) in 24, and that much higher in 11. Only 10 of the lower ones were converged saddles that lead to the products, and those were at most 0.5 eV lower.", "As a test of the program alone, VASP made r²SCAN+rVV10 single points on the same structures for 1099 steps of smaller fragments without spin. Its barriers differed from our DFT code's by a mean 0.004 eV (0.6% of their mean size), and by at most 0.03."], "outcome": "The top is a saddle that was converged on DFT's forces, with a negative curvature along its mode. DFT relaxations from its two sides gave the structures before and after it. Those could stop at 0.05 eV/Å, so either may be a shelf and no true minimum.", "top_above_the_reactants_eV": {"rev-vdW-DF2": 0.18, "r²SCAN+rVV10": 0.18, "optB88-vdW": 0.27, "RPBE": 0.4, "range": "0.22 eV, 85% of their mean size (0.09 eV without RPBE)"}, "top_above_the_free_molecule_eV": {"rev-vdW-DF2": -0.61, "r²SCAN+rVV10": -0.86, "optB88-vdW": -0.52, "RPBE": 0.64, "range": "1.50 eV, 228% of their mean size (0.34 eV without RPBE)", "signs": "differ, but only by RPBE's"}, "reaction_energy_eV": {"rev-vdW-DF2": -0.57, "r²SCAN+rVV10": -0.64, "optB88-vdW": -0.49, "RPBE": -0.39, "range": "0.25 eV, 48% of their mean size (0.15 eV without RPBE)", "signs": "agree"}, "rates": {"about": "By transition-state theory, at kT/h over the highest in free energy of the top and the two sides, with no tunnelling, diffusion or count of equivalent paths. Where two fragments meet, a constant is per site, and is to be multiplied by both coverages. The adsorbate's atoms vibrate harmonically on a rigid slab, with imaginary modes and those under 50 cm⁻¹ raised to that, which understates the entropy of what is loosely bound.", "°C": [200, 300, 400], "forward": {"rev-vdW-DF2_zero_point_change_to_the_top_eV": -0.16, "rev-vdW-DF2_prefactor_over_the_top_at_300_°C_per_s": "1.1e+12", "log10_rate_constant_per_s": {"rev-vdW-DF2": [11.8, 11.9, 11.9], "r²SCAN+rVV10": [11.8, 11.9, 12.0], "optB88-vdW": [10.8, 11.1, 11.3], "RPBE": [9.4, 9.9, 10.3], "range": [2.4, 2.0, 1.7], "range_without_RPBE": [1.0, 0.8, 0.7]}}, "backward": {"rev-vdW-DF2_zero_point_change_to_the_top_eV": 0.02, "rev-vdW-DF2_prefactor_over_the_top_at_300_°C_per_s": "4.8e+12", "log10_rate_constant_per_s": {"rev-vdW-DF2": [4.4, 5.9, 6.9], "r²SCAN+rVV10": [3.7, 5.3, 6.4], "optB88-vdW": [4.4, 5.8, 6.9], "RPBE": [4.0, 5.6, 6.7], "range": [0.7, 0.6, 0.5], "range_without_RPBE": [0.7, 0.6, 0.5]}}, "from_the_gas": {"about": "Of an ideal gas that is trapped at every collision, and then either leaves or takes this step, on 15 sites a nm².", "collisions_per_site_and_s_at_10_Pa": [9600.0, 8800.0, 8100.0], "log10_chance_per_collision": {"rev-vdW-DF2": [0.0, 0.0, 0.0], "r²SCAN+rVV10": [0.0, 0.0, 0.0], "optB88-vdW": [0.0, 0.0, -0.1], "RPBE": [-9.9, -8.9, -8.2], "range": [9.9, 8.9, 8.2], "range_without_RPBE": [0.0, 0.0, 0.1]}}}, "in_rev-vdW-DF2": {"apart": {"cyclo[CH2CH2CH2CH2CH2]*": "H to 1 Ru (×2)", "cyclo[CH2CH2CH2CH2CH]*": "C to 2 Ru; H to 1 Ru (×2); C to 1 Ru", "H*": "H to 2 Ru"}, "along_the_path": {"before": {"eV_against_the_top_on_the_structures_mesh": -0.09, "parting_C13–H14_Å": 1.15, "bonded": "H to 1 Ru (×2)"}, "top": {"eV_against_the_top_on_the_structures_mesh": 0.0, "parting_C13–H14_Å": 1.42, "bonded": "C to 1 Ru (×2); H to 1 Ru (×2)"}, "after": {"eV_against_the_top_on_the_structures_mesh": -0.28, "parting_C13–H14_Å": 2.18, "bonded": "C to 1 Ru (×2); H to 1 Ru; H to 2 Ru"}}, "at_the_top": {"bonds_to_the_slab_Å": {"C10–Ru(s)": [2.37], "H11–Ru(s)": [1.85], "C13–Ru(s)": [2.25], "H14–Ru(s)": [1.77]}, "own_bonds_Å": {"C1–C4": 1.53, "C4–C7": 1.53, "C7–C10": 1.54, "C10–H11": 1.19, "C1–C13": 1.54, "C10–C13": 1.52}, "bader_charge_e": 0.0, "bader_charges_e": {"C1": 0.04, "C4": 0.04, "C7": 0.05, "C10": -0.05, "C13": -0.13}, "work_function_eV": {"clean": 4.87, "with_it": 4.06}, "d_band_centre_of_the_bonded_atoms_when_clean_eV": -1.32, "largest_move_of_a_slab_atom_Å": 0.12, "wavenumbers_cm-1": "636i 59 69 88 150 205 280 314 449 544 621 660 761 822 845 875 897 906 989 1016 1041 1078 1121 1146 1171 1201 1208 1225 1266 1280 1301 1386 1414 1434 1525 1570 2016 2618 2916 2942 2955 2992 3000 3002 3009", "structure_Å": "C1 0.00 0.00 2.40; H2 -0.55 0.27 3.32; H3 -0.71 -0.50 1.72; C4 1.21 -0.86 2.76; H5 0.99 -1.65 3.50; H6 1.56 -1.43 1.85; C7 2.27 0.14 3.21; H8 3.30 -0.25 3.14; H9 2.09 0.42 4.26; C10 2.03 1.38 2.33; H11 2.90 1.37 1.51; H12 2.24 2.34 2.81; C13 0.60 1.28 1.81; H14 0.19 1.15 0.45; H15 0.00 2.19 1.96; Ru(s) 1.89 1.31 -0.03"}}, "notes": ["In RPBE the reactant lies above the free molecule at this structure, so that method's rates here mean little.", "No barrier was sought between the gas and its adsorbed state."], "run_times": ["a search for a fragment's poses with the learned potential PET-MAD (95 atoms): 714 s on 16 vCPUs (AMD EPYC).", "a search for a step's saddles with the learned potential PET-MAD (95 atoms): 1,580 s on 16 vCPUs (Intel Xeon).", "rev-vdW-DF2 search for a saddle and its ends in our DFT code, with the learned potential PET-MAD choosing the steps (95 atoms): 924 s on 16 vCPUs (AMD EPYC).", "rev-vdW-DF2 relaxation of a slab in our DFT code (80 atoms): 45 s on 16 vCPUs (AMD EPYC).", "rev-vdW-DF2 single point on a slab in our DFT code, with a search for lower electronic states, 3 runs (80 to 95 atoms): 31 to 1,278 s each on 16 vCPUs (AMD EPYC, Intel Xeon).", "r²SCAN+rVV10 single point on a slab in our DFT code, with a search for lower electronic states, 2 runs (80 to 95 atoms): 170 to 471 s each on 16 vCPUs (AMD EPYC, Intel Xeon).", "optB88-vdW single point on a slab in our DFT code, with a search for lower electronic states, 2 runs (80 to 95 atoms): 45 to 182 s each on 16 vCPUs (AMD EPYC, Intel Xeon).", "RPBE single point on a slab in our DFT code, with a search for lower electronic states, 2 runs (80 to 95 atoms): 39 to 122 s each on 16 vCPUs (AMD EPYC, Intel Xeon).", "searches for saddles and their ends with a learned potential, and not DFT (95 atoms): 28 s on one shared H100.", "rev-vdW-DF2 force constants of an adsorbate by finite differences in our DFT code, 3 runs (95 atoms): 602 to 982 s each on 16 vCPUs (AMD EPYC, Intel Xeon)."]}